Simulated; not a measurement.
{"formula": "KNaCo2Cl6", "space_group": "C2/c", "property": "magnetic ground state among collinear orders", "method": {"name": "r²SCAN+U+rVV10 (U = 2.3 eV on Co)", "program": "dft", "known_error": "On oxides and halides with a U in our tests, it told rightly whether a magnet has a net moment or is an antiferromagnet in 158 of 184, missed measured ordered moments by 0.3 μB on average, and gave an order to 10 of 11 that really have none. Its competing phases and elements may have used any of our builds. Put on one zero, their energies agreed within 0.13 meV per atom in nine of ten, but about one magnetic run in fifty ended in another state."}, "notes": ["The moments are spins alone, and a site's is that within a sphere whose radius is about 0.4 of its atom's shortest bond.", "A label such as Cl1 counts that element's sites, in the structure's order.", "In our tests on five chlorides and bromides, the gap in r²SCAN with a U was up to 1.5 eV too narrow."], "caution": "Some of these results are doubtful; see the notes after them.", "values": {"magnetic_order": "antiferromagnetic", "kind_of_order_is_decided_in_this_method": true, "net_moment_μB_per_formula_unit": 0.0, "site_moments_μB": {"Co": [2.57, -2.57], "Cl1": [0.05, -0.05], "Cl2": [0.04, -0.04]}, "list_of_orders": [{"order": "spins opposed in all of the Co–Co pairs at 3.84 Å, all at 4.93 Å and none at 5.73 Å", "energy_meV_per_magnetic_atom": -7.2}, {"order": "the ground state's order (spins opposed in all of the Co–Co pairs at 3.84 Å, none at 4.93 Å and none at 5.73 Å)", "energy_meV_per_magnetic_atom": -7.2}, {"order": "spins opposed in all of the Co–Co pairs at 3.84 Å, all at 4.93 Å and all at 5.73 Å", "energy_meV_per_magnetic_atom": -6.7}, {"order": "spins opposed in all of the Co–Co pairs at 3.84 Å, none at 4.93 Å and all at 5.73 Å", "energy_meV_per_magnetic_atom": -6.6}, {"order": "parallel spins", "energy_meV_per_magnetic_atom": 0}]}, "structure": {"cell": {"a": 13.685, "b": 12.978, "c": 6.497, "beta": 108.2}, "sites": [["K", "4e", 0, 0.1011, 0.25], ["Na", "4e", 0, 0.7255, 0.25], ["Co", "8f", 0.2056, 0.4213, 0.1093], ["Cl", "8f", 0.1165, 0.2872, 0.1711], ["Cl", "8f", 0.1234, 0.0983, 0.7333], ["Cl", "8f", 0.1577, 0.4256, 0.7329]], "relaxed_in": "r²SCAN+U+rVV10 (U = 2.3 eV on Co)", "starting_structure": "a calculated one from the Alexandria database"}, "ground_state": {"method": "r²SCAN+U+rVV10", "program": "dft", "energy_above_hull_meV_per_atom": 82}, "notes_on_the_results": {"notes": ["By their coarse meshes of k-points, the list's energies can be several meV off.", "The crystal's relaxation moved far from the starting structure.", "Spins are opposed in all of the Co–Co pairs at 3.84 Å and in none at 4.93 Å. The spins form (110) layers 1.4 to 4.0 Å apart, two up and two down.", "This is the lowest state found from 16 collinear starts. The list's distances and energies, per Co, are from rougher runs with fewer k-points, on the structure relaxed from parallel spins. With the full k-points, and relaxed only where that promised a gain, this state lies 7.2 meV per Co below parallel spins. Relaxing this order promised next to no gain, so its structure is the one to which the parallel start relaxed. The list leaves out further states, from −3.6 up.", "The electrons with a U may settle in several states, and this is the lowest that a search found in this cell."]}}